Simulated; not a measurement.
{"formula": "RhVO4", "space_group": "Cmcm", "property": "refractive index and optical absorption", "method": {"name": "r²SCAN by independent particles, moved to HSE06's gap, without excitons, local fields, phonons or spin–orbit coupling", "program": "dft"}, "notes": ["The onsets share the error of HSE06's gap. In our tests on 13 compounds of Ru, Rh or Os without moments, to which it gave under 2.3 eV, HSE06's gap was always wider than the measured one, by 0.35 eV on average.", "Coordinates of k are in the reciprocal axes of the conventional cell."], "caution": "Some of these results are doubtful; see the notes after them.", "structure": {"cell": {"a": 5.555, "b": 8.363, "c": 6.203}, "sites": [["Rh", "4a", 0, 0, 0], ["V", "4c", 0, 0.3536, 0.25], ["O", "8f", 0, 0.2356, 0.0357], ["O", "8g", 0.2344, 0.9778, 0.25]], "relaxed_in": "r²SCAN", "starting_structure": "a calculated one from the Open Quantum Materials Database"}, "values": {"refractive_index_at_long_wavelengths": 2.48, "electronic_permittivity": 6.15, "refractive_index_at_589_nm": 2.65, "refractive_index_at_589_nm_by_polarisation": {"along a": 2.57, "along b": 2.76, "along c": 2.62}, "birefringence_at_long_wavelengths": 0.173, "birefringence_at_589_nm": 0.192, "abbe_number": null, "onset_of_direct_absorption_at_1_per_μm_eV": 2.93, "onset_above_band_gap_eV": 0.8, "onset_of_direct_absorption_at_10_per_μm_eV": 3.26, "direct_absorption_at_589_nm_per_μm": 0, "efficiency_of_an_ideal_solar_cell_0.5_μm_thick_by_direct_absorption_percent": 6.9}, "ground_state": {"method": "r²SCAN", "program": "dft", "energy_above_hull_meV_per_atom": 0, "magnetic_order": "none"}, "notes_on_the_results": {"notes": ["The shift to HSE06's gap, of 1.38 eV, is probably set by d or f levels. It would then be false for the other transitions, and this spectrum far from the real one.", "Every transition is moved up by 1.38 eV, which makes the least direct gap 2.36 eV, as in HSE06. The band gap in HSE06 is 2.13 eV, and without phonons nothing is absorbed between the two.", "The transition across r²SCAN's least direct gap, at the zone-boundary point k = (0.5, 0.5, 0), is forbidden or nearly so: its Kane energy 2|p|²/m is under 0.01 eV. No transition at that point up to 3.0 eV higher has a mean Kane energy of 1 eV.", "Direct absorption that is under 1 per μm, but can still matter in a thick piece, begins at the least direct gap of 2.36 eV.", "Some polarisation reaches 1 per μm at 2.49 eV, and at 3.01 eV all of them do, a spread of 0.52 eV. By axis, it is first reached at 2.49 eV along a, 3.01 eV along b and 2.94 eV along c.", "Up to 9 eV, the mean ε₂, smoothed, has peaks of 6.4 at 4.0 eV, 4.7 at 5.3 eV, 9.7 at 6.5 eV and 6.0 at 8.4 eV.", "The mean index rises by 0.1713 from 656 to 486 nm, for an Abbe number of 9.6, which doesn't count, since the crystal absorbs at or near those wavelengths.", "Sunlight (AM1.5G) offers 11.8 mA/cm² above the band gap of 2.13 eV, of which a film 500 nm thick on a mirror, with no reflection at its front, absorbs 4.1 by direct transitions. With only the radiative loss of a perfect absorber with that gap, a film's efficiency would be 6.9%. That is as uncertain as the absorption near the edge.", "The shift exceeds the gap that it corrects, so the strength of the absorption near the edge is uncertain.", "The remaining notes are on the crystal's structure and ground state.", "In our tests on compounds of Rh, Ir, Pd, Pt or Au with oxygen or a halogen, so narrow a gap in r²SCAN was typically 45 to 65% narrower than HSE06's, which may itself be too wide."], "on_the_method": {"known_error": "In our test on pyrite, in which so large a shift was set by d levels, this method put the edge of absorption over 1 eV too high."}}, "run_times": {"this_property": ["HSE06 single point with band energies (12 atoms, 180 k-points, bands at 2 k-points): 26 s on 16 vCPUs (AMD EPYC).", "r²SCAN single point with independent-particle optics, 2 runs (12 atoms, 240 k-points): 19 s (1 k-point for the optics, 36 empty bands) and 5.4 min (54 empty bands) on 4 vCPUs (AMD EPYC).", "Together these used 30 vCPU-minutes."]}}